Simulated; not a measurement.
{"formula": "Y2Fe2Al2C", "space_group": "C2/m", "property": "Bader charges", "method": {"name": "r²SCAN, with Bader's analysis of the density", "program": "our DFT code", "known_error": "In our tests on over 100 crystals, our DFT code's and VASP's mean charges of an element differed by 0.01 e in the median, and by about 0.3 e at most, in perchlorates, where our DFT code's match a calculation with all the electrons."}, "notes": ["A Bader charge is not an oxidation state: in a salt it's usually smaller, and in an alloy it also counts how the atoms share the space.", "Our own script averages the atoms' charges, and gives any maximum of the density on a bond between two like atoms of a non-metal or metalloid to those atoms.", "Electrons between the atoms, as in an electride, count as an atom's unless the density has a maximum there.", "The remaining notes are on the crystal's structure and ground state.", "r²SCAN puts the magnetic metals Cr, Fe and Co too low in energy beside many of their compounds, so one that has been made can seem unstable, most of all where that element is among its competing phases.", "r²SCAN can give a metal moments that are too large, or that the real one lacks, and can choose the wrong order."], "caution": "The crystal's structure or ground state is in some doubt; see the notes after the results.", "values": {"mean_charges_e": {"Y": 1.65, "Fe": -0.59, "Al": -0.2, "C": -1.73}, "mean_basin_volumes_Å3": {"Y": 15.6, "Fe": 17.8, "Al": 20.1, "C": 14.1}}, "structure": {"cell": {"a": 12.335, "b": 3.615, "c": 7.455, "beta": 133.16}, "sites": [["Y", "4i", 0.4347, 0, 0.1428], ["Fe", "4i", 0.1908, 0, 0.3192], ["Al", "4i", 0.1421, 0, 0.6072], ["C", "2a", 0, 0, 0]], "relaxed_in": "r²SCAN", "starting_structure": "a calculated one, made by putting other elements into a structure from the Materials Project or the Crystallography Open Database and relaxing it with the learned potential PET-OMat"}, "ground_state": {"method": "r²SCAN", "program": "our DFT code", "energy_above_hull_meV_per_atom": 73, "magnetic_order": "antiferromagnetic"}, "notes_on_the_results": {"notes": ["The remaining notes are on the crystal's structure and ground state.", "The crystal's relaxation moved far from the starting structure."]}, "run_times": {"this_property": ["Our DFT code, r²SCAN single point with Bader charges (14 atoms, 384 k-points, spin-polarised): 80 s on 16 vCPUs (AMD EPYC)."]}}